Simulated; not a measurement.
{"formula": "InAlAs2", "space_group": "I-42d", "property": "point defect", "of": {"defect": "Mg on In's site"}, "method": {"name": "HSE06 supercell at one k-point, with the atoms held where r²SCAN+rVV10 left them after a search in PBEsol, and corrected for its size", "program": "VASP 6.6.1, with our DFT code for the band gap and the permittivities, and pydefect 0.10.1 for the correction", "known_error": "Only two deep acceptors' levels were checked, which were 0.06 and 0.13 eV deeper than measured."}, "notes": ["Charges from +1 to −1 were calculated, in a supercell of 48 atoms whose images lie 11.0 Å apart. There, at one mean-value k-point, away from Γ, VASP relaxed six defect structures with PBEsol, and then, with r²SCAN+rVV10, the best at each charge that the defect held. A relaxation stops, often at its first step in the second functional, once it is predicted to gain under 4 meV more in the first or 8 meV in the second, and that gain is counted. One that runs out of steps may have up to 50 meV left. The size correction (after Kumagai and Oba) uses a static permittivity of 12.2 to 12.3 by axis.", "Only the nearest neighbours are listed, so longer bonds may be left out.", "A shallow level's depth isn't the hybrid's own, since the model takes its mass and permittivity from the study in r²SCAN.", "The remaining notes are on the crystal's structure and ground state.", "The gap in r²SCAN+rVV10 is typically 20 to 30% too narrow, by our tests."], "caution": "Some of these results are doubtful; see the notes after them.", "structure": {"cell": {"a": 5.871, "c": 11.689}, "sites": [["In", "4a", 0, 0, 0], ["Al", "4b", 0, 0, 0.5], ["As", "8d", 0.2761, 0.25, 0.125]], "relaxed_in": "r²SCAN+rVV10", "starting_structure": "a calculated one from the Alexandria database"}, "values": {"host_band_gap_eV": 1.64, "stable_charges": [0, -1], "transition_levels": [{"charges": "0/-1", "above_valence_band_eV": 0.04, "below_conduction_band_eV": 1.6, "kind": "shallow acceptor"}]}, "ground_state": {"method": "r²SCAN+rVV10", "program": "our DFT code", "energy_above_hull_meV_per_atom": 0, "magnetic_order": "none"}, "notes_on_the_results": {"notes": ["VASP then ran HSE06 on two of the defect's structures and on the perfect cell, with the atoms held. Those are the states that were stable in r²SCAN or might become so, and the hybrid hasn't tested any other charge. The valence-band top is the perfect cell's highest level, moved by r²SCAN's step from its k-point to the true top, and the gap of 1.6 eV is HSE06's by our DFT code.", "As the Fermi level rises through the gap, the defect's charge goes from 0 to −1. (0/−1) is shallow: no deeper state of its hole was found, and a hydrogen-like model with a calculated band mass of 0.39 free-electron masses binds it by roughly 0.035 eV. No positive state was found to be stable in the gap.", "Counting from the valence-band top, the study from r²SCAN+rVV10's energies, in the same gap, has (0/−1) shallow, about 0.035 eV from the valence-band top by a hydrogen-like model.", "At a charge of −1, it has 4 As at 2.57 Å, where In had 4 As at 2.63 Å.", "In HSE06 some of the charge is in a band at a charge of 0, so that state is left out.", "These further numbers aren't settled. A state at a charge of 0 isn't counted, since some of the charge is in a band. If it is counted, then by HSE06's own states, at 0 and −1, (0/−1) lies 0.15 eV above the valence-band top. The energy of so spread a hole depends on the cell. At its one k-point, the perfect crystal's highest filled level lies 0.15 eV below the valence-band top, and the hole gains up to 0.11 eV by exchange with itself.", "The remaining notes are on the crystal's structure and ground state.", "An estimate puts this formula's other structure higher. It rests on a stored DFT result in our DFT code's r²SCAN, shifted by a fit to the scale of our DFT code's r²SCAN+rVV10. Only the shift depends on a structure that a learned potential relaxed."]}, "run_times": {"this_property": ["Our DFT code, r²SCAN single point, 2 runs (8 atoms): 7 s (75 k-points) and 9 s (200 k-points) on 4 vCPUs (AMD EPYC).", "Our DFT code, r²SCAN single point with band energies, 3 runs (8 atoms): from 5 s (5×5×5 k-mesh, bands at 4 k-points) to 12 s (75 k-points, bands at 49 k-points) on 4 vCPUs (AMD EPYC), summing to 26 s.", "Our DFT code, HSE06 single point with band energies (8 atoms, 75 k-points, bands at 3 k-points): 39 s on 16 vCPUs (AMD EPYC).", "Our DFT code, r²SCAN DFPT Γ-point phonons, permittivity and Born charges with their ground state (8 atoms, 147 k-points, 8×8×8 k-mesh for the density and further k-points of its own for the field's response): 49 s on 16 vCPUs (AMD EPYC).", "pydefect, finite-size charge corrections, 6 runs: 2 s each on 4 vCPUs (Intel Xeon), summing to 12 s.", "Its runs, timed or not, include those on the perfect crystal, and the semilocal search for the defect's structures."]}}